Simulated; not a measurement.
{"formula": "Y2Zn2Sn", "space_group": "Cmmm", "property": "relaxed structure and formation energy", "method": {"name": "r²SCAN", "program": "dft", "known_error": "On alloys and other crystals with few anions or none in our tests, it missed measured formation enthalpies by 0.05 eV per atom and volumes by 1.5% on average. Its competing phases and elements may have used any of our builds. Put on one zero, their energies agreed within 0.13 meV per atom in nine of ten, but about one magnetic run in fifty ended in another state."}, "notes": ["A learned potential took the relaxation's first steps, and DFT finished it. No distortion of lower symmetry was looked for, except any that an order of spins or orbitals brings, so the crystal may be unstable against one.", "The values with spin–orbit coupling rest on a further run, with no atom moved. All the others leave it out.", "The hull is built from a list of measured and predicted phases of these elements, in the same method. Most of those were relaxed by a learned potential and then loosely by DFT, which in a few left the potential's cell as it was.", "In our tests the cohesive energies of 22 transition metals missed by 0.4 eV per atom on average, and a compound carries its elements' errors in proportion.", "The states at the Fermi level are averaged over about 0.1 eV.", "The formation energy is relative to hcp Y (ferromagnetic in r²SCAN, unlike the real metal; the moments lower that metal by about 40 meV per Y atom), hcp Zn and grey Sn.", "Our list of phases has no other structure of this formula, so none was compared.", "r²SCAN puts grey tin, the reference for Sn, about 0.1 eV per atom too far below white tin, the metal (against the real difference in Mehl et al., arXiv:2010.07168). So a metal's formation energy can be about 0.1 eV too high for each Sn atom, as our fit to measured intermetallics also finds, with a wide scatter. That changes its energy above the hull only where elemental Sn is a competing phase."], "values": {"formation_energy_eV_per_atom": -0.574, "energy_above_hull_meV_per_atom": 59, "cohesive_energy_eV_per_atom": 3.46, "band_gap_eV": 0.0, "states_at_fermi_level_per_eV_per_atom": 0.67, "unenhanced_sommerfeld_coefficient_mJ_per_K2_per_mol_of_atoms": 1.58, "density_g_per_cm3": 6.35, "volume_Å3_per_atom": 22.34, "magnetic_order": "none", "formation_energy_with_spin_orbit_eV_per_atom": -0.575, "band_gap_with_spin_orbit_eV": 0.0, "states_at_fermi_level_with_spin_orbit_per_eV_per_atom": 0.67, "dimensions_of_bonding": 3, "is_polar": false, "nearest_neighbours_Å": {"Zn–Zn": 2.54, "Zn–Sn": 2.83, "Y–Zn": 2.98}, "neighbours": {"Y": "6 Zn (2 at 2.98 and 4 at 3.06 Å), 4 Sn at 3.35 Å and 3 Y (1 at 3.49 and 2 at 3.66 Å)", "Zn": "2 Zn at 2.54 Å (120° apart), 1 Sn at 2.83 Å and 6 Y (2 at 2.98 and 4 at 3.06 Å)", "Sn": "2 Zn at 2.83 Å (180° apart), 8 Y at 3.35 Å and 2 Sn at 3.66 Å [cuboctahedron]"}, "lowest_mixture_of_other_formulas": [{"formula": "Y5Sn4", "space_group": "Pnma", "share_of_atoms": 0.386, "formation_energy_eV_per_atom": -0.891, "structure_is_from": "the Materials Project"}, {"formula": "YZn2", "space_group": "Imma", "share_of_atoms": 0.386, "formation_energy_eV_per_atom": -0.453, "structure_is_by_analogy": true}, {"formula": "Y2Zn5Sn", "space_group": "Cmcm", "share_of_atoms": 0.229, "formation_energy_eV_per_atom": -0.502, "structure_is_by_analogy": true}], "energy_above_that_mixture_meV_per_atom": 59}, "structure": {"cell": {"a": 4.403, "b": 13.856, "c": 3.661}, "sites": [["Y", "4i", 0, 0.126, 0], ["Zn", "4j", 0, 0.2956, 0.5], ["Sn", "2c", 0.5, 0, 0.5]], "relaxed_in": "r²SCAN", "before_relaxation": {"source": "a calculated one from the Alexandria database", "space_group": "Cmmm", "cell": {"a": 4.468, "b": 14.069, "c": 3.6}, "sites": [["Y", "4i", 0, 0.1248, 0], ["Zn", "4j", 0, 0.2955, 0.5], ["Sn", "2c", 0.5, 0, 0.5]]}}, "notes_on_the_results": {"notes": ["No lower state came from starting with parallel or opposed spins. The first, coarse run had moments, which died in the relaxation."]}, "run_times": {"relaxation_and_ground_state": ["The learned potential PET-MAD, first guess at the structure, which DFT may not use (5 atoms): 11 s on 4 vCPUs (AMD EPYC).", "r²SCAN single point, 10 runs: from 6 s (5 atoms, 270 k-points, light settings) to 17 s (5 atoms, 270 k-points, spin-polarised, light settings) on 4 vCPUs (AMD EPYC), summing to 1.7 min.", "r²SCAN single point, 2 runs (10 atoms, 144 k-points, spin-polarised, light settings): 7 to 9 s each on 16 vCPUs (AMD EPYC).", "r²SCAN relaxation, 3 runs (5 atoms): from 9 s (792 k-points, 4 steps) to 14 s (336 k-points, spin-polarised, 5 steps) on 16 vCPUs (AMD EPYC), summing to 37 s.", "r²SCAN single point with band energies (5 atoms, 384 k-points, bands at 334 k-points): 13 s on 4 vCPUs (AMD EPYC).", "r²SCAN single point with density of states (5 atoms, 192 k-points, 1,536-point k-mesh for the density of states): 12 s on 4 vCPUs (AMD EPYC).", "r²SCAN+SOC single point with density of states (5 atoms, 192 k-points, 1,536-point k-mesh for the density of states): 15 s on 16 vCPUs (AMD EPYC).", "Together these used 27 vCPU-minutes."]}}